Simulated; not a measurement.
{"formula": "YCrO4", "space_group": "I4_122", "property": "infrared spectrum", "method": {"name": "r²SCAN+U (U = 1 eV on Cr), from the harmonic vibrations at Γ and the Born charges, with those charges from Berry phases, and with the electronic permittivity in HSE06", "program": "dft", "known_error": "In our tests of r²SCAN on 200 measured infrared and Raman lines of 41 crystals, half of the frequencies were within 1.6% and nine in ten within 7%, soft ones worst, but no intensity was compared with a measurement; none of those tests was on a magnet."}, "notes": ["In our tests HSE06's electronic permittivity was 5% below the measured one in MnO, and 7 to 25% below PBEsol+U's in four oxides.", "By symmetry, the optical modes are 3A1 + 5B1 + 3B2, seen in Raman spectra alone; 4A2, seen in infrared spectra alone; and 9E, seen in both Raman and infrared spectra.", "The lines are at their harmonic, transverse frequencies. Stability away from Γ wasn't calculated. Intensities are areas, averaged over directions and for a mole of the formula as it's written. A relative one has the largest as 100, and is null where symmetry forbids the line. Brackets give the direction of the field that is absorbed. Only the main shares of the kinetic energy are given. A line with no motion named may still stretch bonds.", "The remaining notes are on the crystal's structure and ground state.", "r²SCAN+U can choose the wrong magnetic order, or give one to a crystal that really has none.", "With a U, an order of the d orbitals can distort a crystal far more than it really does."], "values": {"infrared_active_lines": 13, "strongest_line_cm-1": 763, "its_intensity_km_per_mol": 2187, "total_intensity_km_per_mol": 5989, "highest_polar_longitudinal_frequency_cm-1": 946, "lines": [{"frequency_cm-1": 88, "symmetry": "B1", "relative_intensity": null, "raman_active": true, "kinetic_energy": "O 100%", "motion": "turns CrO₄ groups"}, {"frequency_cm-1": 133, "symmetry": "E (⊥ c)", "relative_intensity": 0, "raman_active": true, "kinetic_energy": "Y 39%, Cr 32%, O 29%"}, {"frequency_cm-1": 157, "symmetry": "B1", "relative_intensity": null, "raman_active": true, "kinetic_energy": "Y 82%"}, {"frequency_cm-1": 164, "symmetry": "E (⊥ c)", "relative_intensity": 1, "raman_active": true, "kinetic_energy": "O 66%, Y 33%", "motion": "turns CrO₄ groups"}, {"frequency_cm-1": 181, "symmetry": "A2 (∥ c)", "relative_intensity": 0, "raman_active": false, "kinetic_energy": "O 99%", "motion": "turns CrO₄ groups"}, {"frequency_cm-1": 199, "symmetry": "E (⊥ c)", "relative_intensity": 19, "raman_active": true, "kinetic_energy": "Y 43%, O 35%, Cr 22%"}, {"frequency_cm-1": 214, "symmetry": "A2 (∥ c)", "relative_intensity": 46, "raman_active": false, "kinetic_energy": "O 51%, Y 47%", "motion": "stretches Y–O"}, {"frequency_cm-1": 241, "symmetry": "B2", "relative_intensity": null, "raman_active": true, "kinetic_energy": "O 100%", "motion": "bends CrO₄ groups"}, {"frequency_cm-1": 256, "symmetry": "E (⊥ c)", "relative_intensity": 0, "raman_active": true, "kinetic_energy": "O 45%, Cr 28%, Y 26%", "motion": "stretches Y–O"}, {"frequency_cm-1": 266, "symmetry": "B1", "relative_intensity": null, "raman_active": true, "kinetic_energy": "O 47%, Cr 37%, Y 16%", "motion": "shifts CrO₄ groups"}, {"frequency_cm-1": 275, "symmetry": "E (⊥ c)", "relative_intensity": 12, "raman_active": true, "kinetic_energy": "O 87%", "motion": "stretches Y–O"}, {"frequency_cm-1": 303, "symmetry": "E (⊥ c)", "relative_intensity": 0, "raman_active": true, "kinetic_energy": "O 76%, Cr 21%"}, {"frequency_cm-1": 318, "symmetry": "A1", "relative_intensity": null, "raman_active": true, "kinetic_energy": "O 100%", "motion": "bends CrO₄ groups"}, {"frequency_cm-1": 378, "symmetry": "A1", "relative_intensity": null, "raman_active": true, "kinetic_energy": "O 100%", "motion": "bends CrO₄ groups"}, {"frequency_cm-1": 384, "symmetry": "E (⊥ c)", "relative_intensity": 1, "raman_active": true, "kinetic_energy": "O 87%", "motion": "bends CrO₄ groups"}, {"frequency_cm-1": 403, "symmetry": "A2 (∥ c)", "relative_intensity": 2, "raman_active": false, "kinetic_energy": "O 50%, Cr 42%", "motion": "bends CrO₄ groups"}, {"frequency_cm-1": 429, "symmetry": "B1", "relative_intensity": null, "raman_active": true, "kinetic_energy": "O 74%, Cr 25%", "motion": "bends CrO₄ groups"}, {"frequency_cm-1": 441, "symmetry": "B2", "relative_intensity": null, "raman_active": true, "kinetic_energy": "O 100%", "motion": "bends CrO₄ groups"}, {"frequency_cm-1": 763, "symmetry": "E (⊥ c)", "relative_intensity": 100, "raman_active": true, "kinetic_energy": "O 74%, Cr 26%", "motion": "stretches Cr–O antisymmetrically"}, {"frequency_cm-1": 792, "symmetry": "A2 (∥ c)", "relative_intensity": 73, "raman_active": false, "kinetic_energy": "O 68%, Cr 31%", "motion": "stretches Cr–O antisymmetrically"}, {"frequency_cm-1": 794, "symmetry": "B2", "relative_intensity": null, "raman_active": true, "kinetic_energy": "O 100%", "motion": "stretches Cr–O symmetrically"}, {"frequency_cm-1": 808, "symmetry": "B1", "relative_intensity": null, "raman_active": true, "kinetic_energy": "O 75%, Cr 25%", "motion": "stretches Cr–O antisymmetrically"}, {"frequency_cm-1": 860, "symmetry": "E (⊥ c)", "relative_intensity": 19, "raman_active": true, "kinetic_energy": "O 70%, Cr 30%", "motion": "stretches Cr–O antisymmetrically"}, {"frequency_cm-1": 895, "symmetry": "A1", "relative_intensity": null, "raman_active": true, "kinetic_energy": "O 100%", "motion": "stretches Cr–O symmetrically"}]}, "structure": {"cell": {"a": 7.114, "c": 6.245}, "sites": [["Y", "4a", 0, 0, 0], ["Cr", "4b", 0, 0, 0.5], ["O", "16g", 0.0049, 0.6828, 0.9237]], "relaxed_in": "r²SCAN+U (U = 1 eV on Cr)", "starting_structure": "a measured one from the Crystallography Open Database"}, "measured": ["The measured highest Raman-active phonon that isn't an LO mode is 863 cm⁻¹, by Raman scattering, on a powder (Errandonea et al., arXiv:1201.5249, 2012).", "A measured frequency includes anharmonicity, which a harmonic one leaves out, and a mode that the measurement doesn't see can lie higher."], "ground_state": {"method": "r²SCAN+U", "program": "dft", "energy_above_hull_meV_per_atom": 0, "magnetic_order": "ferromagnetic"}, "notes_on_the_results": {"notes": ["The Born charges, as means over directions and each element's atoms, are 4.47 for Y, 3.84 for Cr and −2.08 for O.", "The remaining notes are on the crystal's structure and ground state.", "The crystal's structure is within 0.1 Å of space group I4_1/amd.", "The crystal's relaxation began in space group I4_1/amd with 12 atoms in the primitive cell, and didn't keep that symmetry.", "In our tests on oxides of tetravalent or pentavalent Cr, so narrow a gap in r²SCAN with a U was typically a quarter of HSE06's. So it may be several times too narrow, though the only one that we could set against measurement was too wide."]}, "run_times": {"this_property": ["r²SCAN+U finite-difference Γ-point phonons with their ground state (12 atoms, 256 k-points, spin-polarised): 5.9 min on 16 vCPUs (AMD EPYC).", "r²SCAN+U single point with Berry-phase polarisation (12 atoms, 7×7×7 k-mesh, spin-polarised): 90 s on 4 vCPUs (AMD EPYC).", "r²SCAN+U single point with Berry-phase polarisation, 10 runs (12 atoms, 7×7×7 k-mesh, spin-polarised): 54 to 92 s each on 16 vCPUs (AMD EPYC), summing to 13 min.", "HSE06 single point (12 atoms, 45 k-points, spin-polarised): 4.8 min on 16 vCPUs (AMD EPYC).", "HSE06 DFPT permittivity and Born charges with their ground state (12 atoms, 45 k-points, spin-polarised): 15 min on 32 vCPUs (AMD EPYC).", "Together these used 14 vCPU-hours."]}}